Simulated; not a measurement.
{"formula": "AgNO3", "space_group": "R3c", "property": "surface energy and band edges", "of": {"face": "(1 0 -1 1)", "terminations": ["half a plane of AgO2, with N at 1.16 Å, O at 1.43 Å, AgO2 at 2.12 Å and N at 3.32 Å beneath it as cut", "half a plane of AgO2, with O at 0.65 Å, N at 0.92 Å, AgO2 at 2.12 Å and O at 2.80 Å beneath it as cut"]}, "method": {"name": "r²SCAN on a slab", "program": "dft"}, "notes": ["The cut leaves half of one plane on each side, and a face that ends in a whole plane can have very different values.", "The cut breaks 17.1 Ag–O (2.41 to 2.55 Å) bonds per nm², for the two new faces together.", "The slab's two sides differ, so its energy and stress are their means, and any pair of numbers is in the order of the terminations.", "The slab is bare and stoichiometric. A learned potential (PET-OMat) chose its cut.", "The remaining notes are on the crystal's structure and ground state.", "r²SCAN puts Cu's and Ag's filled d levels too high, so such a compound's gap is typically 0.8 to 1.5 eV too narrow, and can close."], "caution": "Some of these results are doubtful; see the notes after them.", "values": {"mean_surface_energy_J_per_m2": null, "ionisation_energy_eV": null, "electron_affinity_eV": null}, "structure": {"cell": {"a": 5.155, "c": 16.388}, "sites": [["Ag", "6a", 0, 0, 0], ["N", "6a", 0, 0, 0.2246], ["O", "18b", 0.1263, 0.3981, 0.3907]], "relaxed_in": "r²SCAN", "starting_structure": "a calculated one from the Materials Project", "slab": {"atoms": 100, "thickness_A": 21.5, "surface_cell": {"a": 6.22, "b": 9.58, "gamma": 101.7}}}, "ground_state": {"method": "r²SCAN", "program": "dft", "energy_above_hull_meV_per_atom": 0, "magnetic_order": "none"}, "notes_on_the_results": {"notes": ["As cut, the slab has an electric field inside, from a polar cut or from charge that passes between its sides, and it wasn't relaxed. Another termination of this face needn't have one. Such a field tilts a slab's levels, and makes its energy depend on its thickness. So its figures are unreliable, and none is given as a value."], "on_the_method": {"known_error": "None applies, since it gives no value."}}, "run_times": {"this_property": ["The learned potential PET-OMat, first guess at the structure, which DFT may not use (10 atoms): 11 s on 4 vCPUs (Intel Xeon).", "The learned potential PET-OMat, screening and relaxations of candidate slabs, 6 runs (at most 128 atoms): from 95 s (1 face) to 11 min (13 faces) on 16 vCPUs, summing to 26 min.", "r²SCAN single point, 19 runs: from 14 s (50 atoms, 4 k-points, cell with vacuum) to 18 min (180 atoms, 30 k-points, cell with vacuum) on 16 vCPUs (AMD EPYC), summing to 56 min.", "r²SCAN single point, 7 runs: from 10 s (10 atoms, 96 k-points) to 32 s (20 atoms, 72 k-points) on 4 vCPUs (AMD EPYC), summing to 1.9 min.", "r²SCAN relaxation in a fixed cell, 2 runs (6 k-points, cell with vacuum): 54 s (50 atoms, 9 steps) and 77 s (70 atoms, 11 steps) on 16 vCPUs (AMD EPYC).", "r²SCAN single point with band energies (70 atoms, 12 k-points, bands at 20 k-points, cell with vacuum): 82 s on 16 vCPUs (AMD EPYC).", "r²SCAN single point with band energies, 2 runs (10 atoms, bands at 1 k-point): 6 s (108 k-points) and 6 s (4×4×4 k-mesh) on 4 vCPUs (AMD EPYC).", "HSE06 single point with band energies (10 atoms, 108 k-points, bands at 1 k-point): 25 s on 16 vCPUs (AMD EPYC).", "HSE06 single point (50 atoms, 4 k-points, cell with vacuum): 17 min on 16 vCPUs (AMD EPYC).", "Together these used 28 vCPU-hours.", "These runs were for 8 cuts of its faces together."]}}